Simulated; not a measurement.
{"formula": "Ti5NbSn2", "space_group": "I4/mmm", "property": "a calculation that gave no result", "of": {"calculation": "magnetocrystalline anisotropy", "settings": {"functional": "r2SCAN", "self-consistent": false}}, "method": {"name": "magnetocrystalline anisotropy, for the crystal as relaxed in r²SCAN", "program": "dft"}, "notes": ["The remaining notes are on the crystal's structure and ground state.", "r²SCAN can give a metal moments that are too large, or that the real one lacks, and can choose the wrong order."], "caution": "The crystal's structure or ground state is in some doubt; see the notes after the results.", "structure": {"cell": {"a": 4.872, "c": 12.255}, "sites": [["Ti", "2a", 0, 0, 0], ["Ti", "8g", 0, 0.5, 0.1181], ["Nb", "2b", 0, 0, 0.5], ["Sn", "4e", 0, 0, 0.2501]], "relaxed_in": "r²SCAN", "starting_structure": "a calculated one from the Alexandria database"}, "ground_state": {"method": "r²SCAN", "program": "dft", "energy_above_hull_meV_per_atom": 82, "magnetic_order": "antiferromagnetic"}, "notes_on_the_results": {"notes": ["The anisotropy is not settled, since the spins' response to spin–orbit coupling could not be solved.", "The remaining notes are on the crystal's structure and ground state.", "Another structure of this formula, one from OQMD in space group P-4m2, lies 53 meV per atom below the crystal."]}, "run_times": {"this_calculation": ["r²SCAN single point with force-theorem magnetic anisotropy, stopped by an error (16 atoms, 162 k-points, spin-polarised): 81 s on 16 vCPUs (Intel Xeon)."]}}